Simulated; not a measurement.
{"formula": "AlTa3(PO4)6", "space_group": "R3", "property": "spin–orbit splittings at the band edges", "method": {"name": "r²SCAN with spin–orbit coupling", "program": "dft", "known_error": "In our tests on 11 semiconductors with no atom heavier than tellurium, r²SCAN's split-off energies were typically 5% under the measured ones (in Carrier and Wei, arXiv:cond-mat/0403409), while its gaps are usually too narrow, and its spin splittings have had only one test against measurement (Sakano et al., arXiv:1205.3005)."}, "notes": ["The bands, and so the gap, were made self-consistent with spin–orbit coupling, with no atom moved.", "Coordinates of k are in the reciprocal axes of the conventional cell.", "The remaining notes are on the crystal's structure and ground state.", "In a wide-gap oxide of Ti, V, Nb, Ta, Mo or W, the gap in r²SCAN is typically 0 to 15% below the measured edge of absorption, by our tests."], "values": {"r²SCAN_gap_without_the_coupling_eV": 4.2, "r²SCAN_gap_with_the_coupling_eV": 4.12, "valence_top_at": "Γ", "conduction_bottom_at": "near k = (0.08, −0.04, 1.5)", "valence_spin_splitting_meV": 0, "valence_spin_splitting_coefficient_α_eV_Å": "under 0.05", "conduction_spin_splitting_meV": 13, "conduction_spin_splitting_coefficient_α_eV_Å": 0.11}, "structure": {"cell": {"a": 8.584, "c": 22.076}, "sites": [["Al", "3a", 0, 0, 0.0004], ["Ta", "3a", 0, 0, 0.2169], ["Ta", "3a", 0, 0, 0.4994], ["Ta", "3a", 0, 0, 0.7151], ["P", "9b", 0.0045, 0.7272, 0.1042], ["P", "9b", 0.0144, 0.296, 0.6083], ["O", "9b", 0.0183, 0.1975, 0.265], ["O", "9b", 0.0324, 0.2005, 0.5517], ["O", "9b", 0.0357, 0.8303, 0.7633], ["O", "9b", 0.0415, 0.844, 0.0501], ["O", "9b", 0.1641, 0.6927, 0.8294], ["O", "9b", 0.1668, 0.4674, 0.329], ["O", "9b", 0.1645, 0.6966, 0.1156], ["O", "9b", 0.1799, 0.4722, 0.6177]], "relaxed_in": "r²SCAN", "starting_structure": "a guess, made by putting other elements into another crystal's structure, and relaxing or resizing it with learned potentials"}, "ground_state": {"method": "r²SCAN", "program": "dft", "energy_above_hull_meV_per_atom": 0, "magnetic_order": "none"}, "notes_on_the_results": {"notes": ["Without the coupling, the valence edge at Γ has three levels within 68 meV. With it, the second pair of levels there lies 60 meV lower than the first, and the third 79 meV lower. The closest fit to one threefold level has a split-off energy of 24 meV. That doesn't count as a value, since unrelated levels can fit so small an energy by chance.", "Without the coupling, the conduction edge isn't a threefold level that lies clear of the other bands, so it gets no split-off energy.", "Spins at the valence edge: the band's two branches lie within 1 meV of each other. Near Γ they have no splitting that is linear in k, or one with a coefficient under 0.05 eV Å. The fit gives about 0.006, which is too small to be resolved here.", "Spins at the conduction edge: the band's two branches lie 13 meV apart. The edge lies 0.061 Å⁻¹ from the zone-boundary point k = (0, 0, 1.5), where time reversal makes them meet, and 3.4 meV lower than the band there. Near that point they part by 2αk, with a linear coefficient α of 0.11 eV Å across [0 0 1] and under 0.05 along it. The spins point towards the point or away from it, in a radial pattern. Their component along any one axis makes up at most 48% of their squared length, with each direction of k weighted by its splitting squared. Rashba's pattern makes up 0% of the spins' squared length, with the same weights."]}, "run_times": {"this_property": ["r²SCAN+SOC single point with band energies (34 atoms, 25 k-points, with a search for the band edges over many further k-points): 91 s on 16 vCPUs (AMD EPYC)."]}}